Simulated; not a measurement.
{"formula": "AgScSnSeS2", "space_group": "Cmcm", "property": "refractive index and optical absorption", "method": {"name": "r²SCAN by independent particles, moved to HSE06's gap, without excitons, local fields, phonons or spin–orbit coupling", "program": "dft", "known_error": "In our tests on 54 crystals with direct gaps over 1.2 eV, it missed the refractive index measured below the gap by 3% on average, while Abbe numbers were about a quarter too high, and absorption near the edge was often only half the measured."}, "notes": ["The onsets share the error of HSE06's gap. In our tests on 80 compounds of Cu or Ag, HSE06 missed the measured gap by 0.35 eV on average, and was usually too narrow.", "Coordinates of k are in the reciprocal axes of the conventional cell.", "The remaining notes are on the crystal's structure and ground state.", "r²SCAN puts Cu's and Ag's filled d levels too high, so such a compound's gap is typically 0.6 to 1.1 eV too narrow, and can close."], "caution": "Some of these results are doubtful; see the notes after them.", "values": {"refractive_index_at_long_wavelengths": 3.17, "electronic_permittivity": 10.0, "refractive_index_at_589_nm": 4.48, "refractive_index_at_589_nm_by_polarisation": {"along a": 4.49, "along b": 5.11, "along c": 3.75}, "birefringence_at_long_wavelengths": 0.188, "birefringence_at_589_nm": 1.356, "abbe_number": null, "onset_of_direct_absorption_at_1_per_μm_eV": 2.1, "onset_above_band_gap_eV": 0.76, "onset_of_direct_absorption_at_10_per_μm_eV": 2.17, "direct_absorption_at_589_nm_per_μm": 2.5, "efficiency_of_an_ideal_solar_cell_0.5_μm_thick_by_direct_absorption_percent": 11.6}, "structure": {"cell": {"a": 3.821, "b": 14.02, "c": 10.424}, "sites": [["Ag", "4c", 0, 0.3455, 0.25], ["Sc", "4a", 0, 0, 0], ["Sn", "4c", 0, 0.6809, 0.25], ["Se", "4c", 0, 0.0429, 0.25], ["S", "8f", 0, 0.375, 0.0193]], "relaxed_in": "r²SCAN", "starting_structure": "a calculated one from the Open Quantum Materials Database"}, "ground_state": {"method": "r²SCAN", "program": "dft", "energy_above_hull_meV_per_atom": 88, "magnetic_order": "none"}, "notes_on_the_results": {"notes": ["Every transition is moved up by 0.45 eV, which makes the least direct gap 2.10 eV, as in HSE06. The band gap in HSE06 is 1.34 eV, and without phonons nothing is absorbed between the two.", "The transition across r²SCAN's least direct gap, at a point near k = (0.33, 0.94, 0.38), is allowed: its Kane energy 2|p|²/m is 1.13 eV, as a mean over polarisations (0.01 along a, 3.3 along b and 0.07 along c). Another strong transition lies only 0.09 eV higher, and isn't counted.", "The polarisations' onsets lie close together: their spread, from where one reaches 1 per μm to where all do, is 0.01 eV.", "Up to 9 eV, the mean ε₂, smoothed by 0.1 eV, has a peak of 13 at 3.5 eV.", "Light of 589 nm lies above the direct gap, so the index there is the real part of a complex one, which we haven't tested and which can change fast with the wavelength. The mean index rises by 0.0457 from 656 to 486 nm, for an Abbe number of 76.7, which doesn't count, since the crystal absorbs at or near those wavelengths.", "Sunlight (AM1.5G) offers 35.1 mA/cm² above the band gap of 1.34 eV, of which a film 500 nm thick on a mirror, with no reflection at its front, absorbs 12.5 by direct transitions. With only the radiative loss of a perfect absorber with that gap, a film's efficiency would be 11.6%. With so indirect a gap a real film also absorbs with a phonon's help, as silicon does, and could be far more efficient."]}, "run_times": {"this_property": ["HSE06 single point with band energies (12 atoms, 81 k-points, bands at 10 k-points): 36 s on 16 vCPUs (AMD EPYC).", "HSE06 single point (12 atoms, 81 k-points): 24 s on 16 vCPUs (AMD EPYC).", "r²SCAN single point with independent-particle optics (12 atoms, 108 k-points, 134 bands, k·p interpolation between the k-points): 79 s on 4 vCPUs (AMD EPYC).", "r²SCAN single point with independent-particle optics (12 atoms, 108 k-points, 1 k-point for the optics, 31 empty bands): 33 s on 4 vCPUs (AMD EPYC).", "Together these used 23 vCPU-minutes."]}}